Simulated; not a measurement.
{"formula": "Ge4SeS3", "space_group": "P-1", "property": "a dopant's or impurity's charge states, levels and formation energy", "of": {"defect": "Cd on Ge's site", "site": ["Ge", "2i", 0.3783, 0.2491, 0.8775]}, "series": ["Guests on Ge's site in Ge4SeS3 (P-1)", "Cd on Ge's site in different crystals"], "results": {"r²SCAN+rVV10": {"method": {"name": "r²SCAN+rVV10 supercell at one k-point, searched from several starting structures in PBEsol, corrected for its size, and set against HSE06's band edges, with the energies of the states that are stable or nearly so from a larger supercell of 144 atoms at four k-points", "program": "VASP 6.6.1 for the supercells and the alignment of the band edges, and our DFT code for the host's permittivities, gap in HSE06 and competing phases, with our own scripts for the search, the relaxations and the size correction", "known_error": "As it's run here, against 16 measured levels of s and p elements on a site (12 in Si or Ge), this method was 0.09 eV off on average, or 7% of the gap (34% at worst), where guessing mid-gap is 31% off. That passed our mark. It gave no value for 2 more. The tests of the method as it's run here weren't blind: the calculation, and our rules for which values count, were refined after results on those cases had been seen, though nothing was fitted to them. Formation energies were checked only for 8 interstitial 3d metals in Si, and were 0.43 eV (16%) from measured ones on average, and mostly too low.", "formation_energies": "They are VASP's, all lowered by 0.04 eV, which is our DFT code's difference from it on single points at a charge of 0, each with its own elements. That is because VASP's PAW files here are lighter."}, "values": {"host_band_gap_in_HSE06_eV": 1.62, "stable_charges": [0], "further_charges_may_be_stable": true, "transition_levels": [], "formation_energy_with_fermi_level_at_valence_band_top_eV": {"0": -0.45}, "formation_energy_with_fermi_level_in_mid_gap_eV": -0.45, "growth_for_these_energies": {"chemical_potentials_from_elements_at_0_K_eV": {"Cd": 0.0, "Ge": 0.0}}}, "bader_charges": {"method": "Bader's partition of r²SCAN+rVV10's density in our DFT code, on VASP's structures and spins, in units of e. They are usually much smaller than formal charges.", "by_the_cell's_charge": {"0": {"guest": 0.91, "atom_that_it_replaces": 0.86, "nearest_neighbours": [{"element": "Ge", "count": 1, "mean_charge": 0.77, "in_the_perfect_crystal": 0.81}, {"element": "S", "count": 4, "mean_charge": -0.88, "in_the_perfect_crystal": -0.86}]}, "−2": {"guest": 0.56, "atom_that_it_replaces": 0.86, "nearest_neighbours": [{"element": "Ge", "count": 2, "in_the_perfect_crystal": 0.83}, {"element": "S", "count": 4, "mean_charge": -0.91, "in_the_perfect_crystal": -0.86}]}}}, "second_code": {"method": "Our DFT code repeated the stable states in r²SCAN+rVV10 as single points on VASP's structures and spins, with its own PAW files and its own energies of the elements. It then searched each for a lower electronic state, with the spin free and the atoms held. The structures, the band edges, any change in a larger supercell and any hydrogen-like estimate are taken from the first calculation, so those aren't checked.", "formation_energy_from_the_elements_in_mid_gap": {"VASP_eV": -0.41, "dft_eV": -0.45, "difference_as_percent": -8.5}, "search_by_charge": {"0": "It found no state more than 0.05 eV lower.", "−2": "It found no state more than 0.05 eV lower."}}}, "HSE06": {"method": {"name": "HSE06 supercell at one k-point, with the atoms relaxed from where r²SCAN+rVV10 left them after a search in PBEsol, and corrected for its size, with r²SCAN+rVV10's changes of energy in a larger supercell of 144 atoms at four k-points", "program": "Our DFT code, after the semilocal runs in VASP 6.6.1, with our own scripts for the search, the relaxations and the size correction", "known_error": "As it's run here, against 18 measured levels of s and p elements on a site (13 in Si or Ge), this method was 0.08 eV off on average, or 9% of the gap (36% at worst), and mostly too high, where guessing mid-gap is 32% off. That passed our mark. The tests of the method as it's run here weren't blind: the calculation, and our rules for which values count, were refined after results on those cases had been seen, though nothing was fitted to them."}, "values": {"host_band_gap_eV": 1.64, "stable_charges": [0, -2], "further_charges_may_be_stable": true, "transition_levels": [{"charges": "0/-2", "above_valence_band_eV": 1.29}]}}, "DD-RSH-CAM": {"method": {"name": "DD-RSH-CAM supercell at one k-point, with the atoms relaxed from where r²SCAN+rVV10 left them after a search in PBEsol, and corrected for its size, with r²SCAN+rVV10's changes of energy in a larger supercell of 144 atoms at four k-points", "program": "Our DFT code, after the semilocal runs in VASP 6.6.1, with our own scripts for the search, the relaxations and the size correction", "known_error": "As it's run here, against 16 measured levels of s and p elements on a site (13 in Si or Ge), this method was 0.10 eV off on average, or 10% of the gap (42% at worst), and mostly too high, where guessing mid-gap is 31% off. That passed our mark. It gave no value for 2 more. The tests of the method as it's run here weren't blind: the calculation, and our rules for which values count, were refined after results on those cases had been seen, though nothing was fitted to them."}, "values": {"host_band_gap_eV": 1.57, "stable_charges": [0, -2], "further_charges_may_be_stable": true, "transition_levels": [{"charges": "0/-2", "above_valence_band_eV": 1.28, "below_conduction_band_eV": 0.29}]}}}, "formation_energy_from_the_elements_in_mid_gap": {"about": "The guest comes from its element at 0 K, and any atom that it replaces returns to its own, so no compound limits their chemical potentials. The Fermi level is in the middle of HSE06's gap, and each method has its own lowest charge there. The elements have r²SCAN's structures and magnetic orders in each method, but for weak moments and moves worth under 0.05 eV, and any change that r²SCAN found in a larger supercell is added in each. Unless it's noted otherwise, the r²SCAN and rev-vdW-DF2 values are VASP's, shifted by our DFT code's difference from it on single points in r²SCAN. The HSE06 value comes from the same code and supercells as its levels, with no dispersion forces. The rev-vdW-DF2 value comes from single points in VASP on r²SCAN's structures and spins, at each charge within 0.5 eV of the lowest in r²SCAN. HSE06's and rev-vdW-DF2's formation energies haven't been checked against measurements.", "r²SCAN+rVV10": {"program": "VASP, shifted towards our DFT code", "charge": 0, "energy_eV": -0.45}, "HSE06": {"program": "our DFT code", "charge": 0, "by_charge_with_fermi_level_at_valence_band_top_eV": {"−2": 2.2}}, "rev-vdW-DF2": {"program": "VASP, shifted towards our DFT code", "charge": 0, "energy_eV": 0.07}}, "explaining_quantities": {"about": "These are for the first supercell, and the charges that came out stable, except those whose energy is only an estimate. Each functional relaxes from the last one's structure, and stops once it's predicted to gain under 8 meV more (16 in r²SCAN, after its first step), so distances may be a few hundredths of an Å off its own minimum, or still the last one's. One k-point can split bonds that should be equal, by as much as 6% for a soft centre in a narrow gap, and so a splitting of that size doesn't show a real distortion. A guest's move off its site may be false too. Orbitals are Kohn–Sham ones at the supercell's one k-point, which misses the band edges, and count from that functional's own valence-band top with no correction for the cell's charge, so they aren't transition levels. The nearest atoms needn't all be bonded.", "host_band_edges_on_r²SCAN+rVV10's_structure_with_the_mean_potentials_aligned": {"r²SCAN+rVV10": {"valence_band_top_eV": 0.0, "conduction_band_bottom_eV": 1.24}, "HSE06": {"valence_band_top_eV": -0.19, "conduction_band_bottom_eV": 1.43}}, "host_static_permittivity_in_r²SCAN_principal_values": [16.8, 17.2, 20.9], "r²SCAN+rVV10": {"moments_and_shares": "within VASP's atomic spheres", "nearest_atoms_of_the_replaced_atom_Å": {"S": [2.44, 2.44, 2.45]}, "by_charge": {"0": {"nearest_atoms_Å": {"S": [2.58, 2.58, 2.66, 3.07], "Ge": [3.13, 3.19]}, "guest_off_its_site_Å": 0.34, "largest_move_of_a_host_atom_Å": 0.25, "the_cell's_moment_μB": 0, "highest_filled_orbital": {"eV": -0.19, "percent_on_the_guest": 0}, "lowest_empty_orbital": {"eV": 1.11, "percent_on_the_guest": 18}}, "-2": {"is_settled": false, "nearest_atoms_Å": {"S": [2.65, 2.71, 2.77, 3.19], "Ge": [2.78, 2.92]}, "guest_off_its_site_Å": 0.36, "largest_move_of_a_host_atom_Å": 0.46, "the_cell's_moment_μB": 0, "highest_filled_orbital": {"eV": 0.62}, "lowest_empty_orbital": {"eV": 1.38, "percent_on_the_guest": 0}}}}, "HSE06": {"moments_and_shares": "Hirshfeld's and Voronoi's, in our DFT code", "nearest_atoms_of_the_replaced_atom_Å": {"S": [2.43, 2.44, 2.44]}, "by_charge": {"0": {"nearest_atoms_Å": {"S": [2.56, 2.57, 2.65, 3.09], "Ge": [3.17]}, "largest_move_of_a_host_atom_Å": 0.24, "the_cell's_moment_μB": 0, "highest_filled_orbital": {"eV": -0.2, "percent_on_the_guest": 0}, "lowest_empty_orbital": {"eV": 1.54}}, "-2": {"nearest_atoms_Å": {"S": [2.64, 2.7, 2.76, 3.21], "Ge": [2.79, 2.95]}, "guest_off_its_site_Å": 0.34, "largest_move_of_a_host_atom_Å": 0.48, "the_cell's_moment_μB": 0, "highest_filled_orbital": {"eV": 0.68}, "lowest_empty_orbital": {"eV": 1.78, "percent_on_the_guest": 0}}}}, "DD-RSH-CAM": {"moments_and_shares": "Hirshfeld's and Voronoi's, in our DFT code", "nearest_atoms_of_the_replaced_atom_Å": {"S": [2.44, 2.44, 2.45]}, "by_charge": {"0": {"nearest_atoms_Å": {"S": [2.58, 2.58, 2.67, 3.08], "Ge": [3.16, 3.19]}, "largest_move_of_a_host_atom_Å": 0.24, "the_cell's_moment_μB": 0, "highest_filled_orbital": {"eV": -0.2, "percent_on_the_guest": 0}, "lowest_empty_orbital": {"eV": 1.51, "percent_on_the_guest": 14}}, "-2": {"nearest_atoms_Å": {"S": [2.65, 2.7, 2.77, 3.2], "Ge": [2.83, 2.97]}, "largest_move_of_a_host_atom_Å": 0.46, "the_cell's_moment_μB": 0, "highest_filled_orbital": {"eV": 0.68}, "lowest_empty_orbital": {"eV": 1.73, "percent_on_the_guest": 0}}}}}, "structure": {"host": {"relaxed_in": "r²SCAN+rVV10", "relaxed_by": "our DFT code", "cell": {"a": 5.773, "b": 5.773, "c": 11.269, "alpha": 101.96, "beta": 101.63, "gamma": 101.46}, "sites": [["Ge", "2i", 0.1141, 0.2519, 0.1172], ["Ge", "2i", 0.2436, 0.6238, 0.6297], ["Ge", "2i", 0.2426, 0.8629, 0.371], ["Ge", "2i", 0.3783, 0.2491, 0.8775], ["Se", "2i", 0.299, 0.2985, 0.3499], ["S", "2i", 0.1939, 0.2135, 0.657], ["S", "2i", 0.2077, 0.6946, 0.1495], ["S", "2i", 0.2966, 0.8087, 0.8512]], "starting_structure": "an ordered model of a disordered alloy, made by putting other elements into a structure from the Materials Project or the Crystallography Open Database and relaxing it with the learned potential PET-OMat"}, "defect_in_r²SCAN+rVV10": {"supercell_vectors_Å": [[2.353, -11.303, 0.0], [-11.546, -0.059, -0.001], [-3.515, 2.827, -10.665]], "the_16_nearest_atoms_from_the_guest_by_charge_Å": {"0": [["S", 2.46, 0.6, -0.49], ["S", 0.0, -2.53, -0.51], ["S", -0.65, 0.54, -2.52], ["S", 1.3, -1.05, 2.58], ["Ge", -2.17, -0.46, 2.21], ["Ge", 0.05, 2.22, 2.29], ["S", -1.19, 3.32, -0.6], ["S", -3.51, 0.52, -0.65], ["Ge", -2.35, -2.79, -0.24], ["Ge", 2.28, 2.96, -0.23], ["Ge", 2.73, 0.23, -2.87], ["Ge", 0.37, -2.75, -2.88], ["S", -2.32, 1.91, 2.66], ["Ge", -0.77, 2.88, -2.95], ["Ge", -2.95, 0.16, -2.99], ["Ge", 3.65, -0.57, 2.21]], "-2, not settled": [["S", 2.55, 0.45, -0.61], ["S", 0.1, -2.63, -0.63], ["S", -0.6, 0.42, -2.67], ["Ge", -2.07, -0.51, 1.78], ["Ge", 0.14, 2.05, 2.08], ["S", 1.39, -1.23, 2.59], ["S", -3.4, 0.37, -0.59], ["S", -1.1, 3.23, -0.64], ["Ge", 2.36, 2.8, -0.29], ["Ge", -2.23, -2.92, -0.31], ["S", -2.21, 1.79, 2.46], ["Ge", 2.84, 0.12, -2.95], ["Ge", 0.44, -2.86, -2.96], ["Ge", -0.73, 2.77, -3.02], ["Ge", -2.89, 0.04, -3.03], ["Ge", 3.43, -2.79, -0.31]]}}}, "notes": {"on all the methods": ["Charges from +2 to −2 were calculated, in a supercell of 64 atoms whose images lie 11.5 Å apart. There, at one mean-value k-point, away from Γ, VASP relaxed 83 defect structures with PBEsol, and then, with r²SCAN+rVV10, the best at each charge that the defect held. A relaxation stops, often at its first step in the second functional, once it is predicted to gain under 4 meV more in the first or 8 meV in the second (16 after its first step), and that gain is counted. One that runs out of steps may have up to 50 meV left. The size correction (after Kumagai and Oba) uses a static permittivity of 17 to 21 by axis. Of the structures in PBEsol, 12 began from random distortions on the reported site, at charges of 0, −1 and −2. Where PBEsol left other forms near the best there, the lowest few were relaxed in r²SCAN+rVV10 too. Last, two in PBEsol began from the best structure of a nearby charge. That stage found no clearly lower state that is counted. Since the first supercell's size can decide between close structures, two more of them, at charges of 0 and −2, were relaxed in r²SCAN+rVV10 in a larger one too. No clearly lower state came of that. Each of three sites of Ge had its own search through the charges. The numbers here are for the site Ge4, on which the defect costs least in r²SCAN+rVV10, to within 0.1 eV, in mid-gap. Of the four sites that Ge has, only three were calculated.", "The levels on the other sites are only for information, and are from r²SCAN+rVV10's energies in the first supercell, counted from HSE06's valence-band top. On Ge1 it costs 0.02 eV more in mid-gap, and has (0/−2) at 1.23 eV. On Ge3 it costs 0.14 eV more in mid-gap, and has (0/−1) at 1.40 eV.", "An electron that might trap itself beside it wasn't sought.", "Only the nearest neighbours are listed, so longer bonds may be left out.", "An element's sites are numbered in the order in which the structure lists them.", "Every value leaves out spin–orbit coupling, which in r²SCAN+rVV10 hardly changes the host's gap.", "The host was relaxed with its symmetry kept. On a coarser k-mesh that both codes took, VASP's gap with the supercell's PAW files differs from our DFT code's in HSE06 by +0.005 eV (+0.3%), and in DD-RSH-CAM by +0.045 eV (+2.9%). The conduction-band bottom is set by our DFT code's gap, so depths below it from VASP's cells would change by as much against VASP's own.", "DD-RSH-CAM's share of exact exchange comes from the electronic permittivity in r²SCAN, and wasn't made self-consistent. Fitted to the screening in the random-phase approximation on r²SCAN's bands, its inverse range is 1.26 Å⁻¹.", "The search can still miss a lower structure. In 91 settled defects of a random sample, twelve further random starting structures at each charge that they held lowered the least energy at some Fermi level by over 0.1 eV in 11, in r²SCAN's first supercell. The median of those falls was 0.4 eV (17% of the gap), and the largest 1.9 eV. Counting unstable charges too, 27 of 424 states fell by over 0.1 eV. This record's values include no such further random structures.", "To scale any error here, 0.1 eV is 6.2% of this crystal's gap in HSE06. The tests and other runs of ours that the methods' notes cite mostly used earlier builds of the programs."], "on r²SCAN+rVV10": ["Aligned by the mean electrostatic potential, HSE06's valence-band top lies 0.19 eV below r²SCAN+rVV10's, and its conduction-band bottom 0.19 eV above r²SCAN+rVV10's, whose gap is 1.24 eV with the supercell's settings. Unless it is said below, a deep level stays put while those edges move, so its depth changes by that edge's shift.", "With r²SCAN+rVV10, VASP also relaxed the states that are stable or nearly so in a larger supercell, of 144 atoms whose images lie 15.3 Å apart, and corrected them likewise. That changed their energies by +0.02 eV at 0, +0.04 eV at −1 and −0.04 eV at −2. In that cell they and the perfect crystal were last relaxed with four k-points in place of one, which by itself changed their energies by up to 0.03 eV, except that a state with a trapped or a widely spread carrier kept one, and takes that change from a state without it. The results include those changes, while the structures and the relaxation that follows a capture are the first cell's. Any other charge takes the change of the nearest one that was repeated. Counting from the valence-band top, the first cell alone gave (0/−2) at 1.23 eV. Not all of that is settled.", "At a charge of 0, it has 4 S at 2.58 to 3.07 Å and 1 Ge at 3.13 Å, where Ge had 3 S at 2.44 Å, and lies 0.3 Å off the site. At a charge of −2, it has 4 S at 2.65 to 3.19 Å and 2 Ge at 2.78 to 2.92 Å, where Ge had 4 S at 2.44 to 3.37 Å, and lies 0.4 Å off the site.", "At a charge of −2 the defect can capture a hole from the valence-band top, which frees 1.00 eV. Its luminescence isn't settled, since its level (−1/−2) turns on whether one of its orbitals moves with a band edge, which is in doubt, so these numbers are only for information. The atoms then move, by 5.0 amu^½ Å in mass-weighted distance, and give 0.31 eV to phonons, so the emission peaks at 0.69 eV. Of that relaxation, 0.04 eV is the correction for the cell's size, mostly for the ions' polarisation beyond it. The motion and its forces are only those within the cell. By the forces that set off that motion, the phonons' mean energy is 20 meV, and so the Huang–Rhys factor is 15. That makes the band 0.19 eV wide at half its height in the cold, and 0.31 eV at 300 K. The two states' parabolas cross 0.38 eV up, which is the classical barrier to capture without light. Any error in HSE06's gap passes into these energies. This capture is at the level (−1/−2), 1.00 eV above the valence-band top and 0.62 eV below the conduction-band bottom. That isn't among the levels above, since the state at a charge of −1 misses being stable by 0.20 eV where it comes nearest. In that state, with one unpaired electron, it has 3 S at 2.64 to 2.69 Å and 2 Ge at 3.04 to 3.09 Å, where Ge had 3 S at 2.44 Å, and lies 0.3 Å off the site.", "The charge −1 misses being stable by 0.20 eV. But its electron is taken to move with the conduction-band bottom from r²SCAN to HSE06, which adds 0.19 eV, while those at −2 aren't, in much the same structure. So it may be stable, and its energy and levels aren't settled. Whether a charge more negative than 0 is stable isn't known, since that turns on an energy that this method can't give.", "These numbers aren't settled, and are only for information. With the Fermi level at the valence-band top, the formation energy came out at 0.95 eV at a charge of −1 and 1.95 eV at −2. Counted from the valence-band top, the runs put the level (0/−2) at 1.20 eV.", "With the Fermi level at the valence-band top, the formation energy is 0.78 eV at a charge of +2. By these runs that charge is never stable, and in a larger cell the defect may not keep it.", "The formation energies count from the elements at 0 K, and not from a real growth, since a compound that limits that is held out so that predictions can be checked on it. So they don't tell how readily the defect forms, and may be below zero."], "on HSE06": ["Our DFT code then relaxed the perfect cell and four of the defect's structures in HSE06, on the same lattice but without dispersion forces. The perfect cell's atoms moved by up to 0.02 Å, which gained 0.02 eV, and the defect's structures were given the same moves beforehand. The valence-band top and the gap of 1.64 eV are HSE06's by our DFT code for the crystal's own cell, whose atoms were relaxed likewise, but on a k-mesh and with its symmetry kept. That widened the gap by 0.02 eV.", "At each structure's end our DFT code searched for a lower electronic state, with the net spin free. The atoms were held in that search, so it can miss a state that is lower only once they have moved. For the states that count it found none more than 0.03 eV lower.", "With r²SCAN+rVV10, VASP also relaxed the states that are stable or nearly so in a larger supercell, of 144 atoms whose images lie 15.3 Å apart, and corrected them likewise. That changed their energies by +0.02 eV at 0, +0.04 eV at −1 and −0.04 eV at −2. In that cell they and the perfect crystal were last relaxed with four k-points in place of one, which by itself changed their energies by up to 0.03 eV, except that a state with a trapped or a widely spread carrier kept one, and takes that change from a state without it. HSE06 wasn't run in that cell, and its energies at those charges are given the same changes. Any other charge takes the change of the nearest one that was repeated.", "As the Fermi level rises through the gap, the defect's charge goes from 0 to −2. (0/−2) lies 1.29 eV above the valence-band top and 0.35 eV below the conduction-band bottom. It takes more than one electron at once, but there the charge −1 lies 0.04 eV higher, so near that a negative U isn't shown. No positive state was found to be stable in the gap.", "Counting from the valence-band top, the study from r²SCAN+rVV10's energies, in HSE06's gap of 1.62 eV on r²SCAN's structure, has (0/−2) at 1.20 eV. Not all of that study's levels are settled.", "At a charge of 0, it has 4 S at 2.56 to 3.09 Å, where Ge had 3 S at 2.43 Å, and lies 0.3 Å off the site. At a charge of −2, it has 4 S at 2.64 to 3.21 Å and 2 Ge at 2.79 to 2.95 Å, where Ge had 4 S at 2.43 to 3.37 Å, and lies 0.3 Å off the site.", "The defect's own relaxation in HSE06 gained 0.02 eV at +2, 0.01 eV at 0, 0.01 eV at −1 and 0.02 eV at −2.", "The following capture's numbers are only for information, and aren't settled, since one of its two states isn't counted as stable. At a charge of −2 the defect can capture a hole from the valence-band top, which frees 1.25 eV. The atoms then move, by 5.1 amu^½ Å in mass-weighted distance, and give 0.35 eV to phonons, so the emission peaks at 0.90 eV. Of that relaxation, 0.04 eV is the correction for the cell's size, mostly for the ions' polarisation beyond it. The motion and its forces are only those within the cell. By the forces that set off that motion, the phonons' mean energy is 21 meV, and so the Huang–Rhys factor is 17. That makes the band 0.20 eV wide at half its height in the cold, and 0.32 eV at 300 K. The two states' parabolas cross 0.59 eV up, which is the classical barrier to capture without light. Any error in HSE06's gap passes into these energies. This capture is at the level (−1/−2), 1.25 eV above the valence-band top and 0.39 eV below the conduction-band bottom. That isn't among the levels above, since the state at a charge of −1 misses being stable by 0.04 eV where it comes nearest. In that state, with one unpaired electron, it has 3 S at 2.64 to 2.69 Å and 2 Ge at 3.08 Å, where Ge had 3 S at 2.43 Å, and lies 0.3 Å off the site."], "on DD-RSH-CAM": ["Our DFT code then relaxed the perfect cell and four of the defect's structures in DD-RSH-CAM, on the same lattice but without dispersion forces. The perfect cell's atoms moved by up to 0.01 Å, which gained 0.01 eV, and the defect's structures were given the same moves beforehand. The valence-band top and the gap of 1.57 eV are DD-RSH-CAM's by our DFT code for the crystal's own cell, whose atoms were relaxed likewise, but on a k-mesh and with its symmetry kept. That widened the gap by 0.01 eV. DD-RSH-CAM's share of exact exchange falls from 100% at short range to 9% at long range, which is the inverse of the crystal's electronic permittivity, and is half way between at 0.4 Å.", "At each structure's end our DFT code searched for a lower electronic state, with the net spin free. The atoms were held in that search, so it can miss a state that is lower only once they have moved. For the states that count it found none more than 0.03 eV lower.", "With r²SCAN+rVV10, VASP also relaxed the states that are stable or nearly so in a larger supercell, of 144 atoms whose images lie 15.3 Å apart, and corrected them likewise. That changed their energies by +0.02 eV at 0, +0.04 eV at −1 and −0.04 eV at −2. In that cell they and the perfect crystal were last relaxed with four k-points in place of one, which by itself changed their energies by up to 0.03 eV, except that a state with a trapped or a widely spread carrier kept one, and takes that change from a state without it. DD-RSH-CAM wasn't run in that cell, and its energies at those charges are given the same changes. Any other charge takes the change of the nearest one that was repeated.", "As the Fermi level rises through the gap, the defect's charge goes from 0 to −2. (0/−2) lies 1.28 eV above the valence-band top and 0.29 eV below the conduction-band bottom. It takes more than one electron at once, but there the charge −1 lies 0.02 eV higher, so near that a negative U isn't shown. No positive state was found to be stable in the gap.", "Counting from the valence-band top, the study from r²SCAN+rVV10's energies, in HSE06's gap of 1.6 eV, has (0/−2) at 1.20 eV. That puts (0/−2) 0.42 eV below HSE06's conduction-band bottom. Not all of that study's levels are settled.", "At a charge of 0, it has 4 S at 2.58 to 3.08 Å, where Ge had 3 S at 2.44 Å, and lies 0.3 Å off the site. At a charge of −2, it has 4 S at 2.65 to 3.20 Å and 2 Ge at 2.83 to 2.97 Å, where Ge had 4 S at 2.43 to 3.37 Å, and lies 0.3 Å off the site.", "The defect's own relaxation in DD-RSH-CAM gained 0.02 eV at +2, 0.01 eV at 0, 0.01 eV at −1 and 0.02 eV at −2.", "The following capture's numbers are only for information, and aren't settled, since one of its two states isn't counted as stable. At a charge of −2 the defect can capture a hole from the valence-band top, which frees 1.25 eV. The atoms then move, by 4.9 amu^½ Å in mass-weighted distance, and give 0.33 eV to phonons, so the emission peaks at 0.93 eV. Of that relaxation, 0.05 eV is the correction for the cell's size, mostly for the ions' polarisation beyond it. The motion and its forces are only those within the cell. By the forces that set off that motion, the phonons' mean energy is 20 meV, and so the Huang–Rhys factor is 16. That makes the band 0.19 eV wide at half its height in the cold, and 0.31 eV at 300 K. The two states' parabolas cross 0.66 eV up, which is the classical barrier to capture without light. Any error in DD-RSH-CAM's gap passes into these energies. This capture is at the level (−1/−2), 1.25 eV above the valence-band top and 0.32 eV below the conduction-band bottom. That isn't among the levels above, since the state at a charge of −1 misses being stable by 0.02 eV where it comes nearest. In that state, with one unpaired electron and 39% of the atoms' spin on one Cd and two Ge, it has 4 S at 2.65 to 3.22 Å and 2 Ge at 3.07 to 3.10 Å, where Ge had 4 S at 2.43 to 3.37 Å, and lies 0.3 Å off the site.", "That near the conduction-band bottom, and at so high a charge, (0/−2) may not lie in the gap at all, given the error of the correction for the cell's size."]}, "run_times": ["HSE06 single point, with a search for lower states, in our DFT code, 2 runs (64 atoms): 176 to 625 s each on 8 vCPUs (AMD EPYC, Intel Xeon).", "HSE06 relaxation, with a search for lower states, in our DFT code, 5 runs (64 atoms): 109 to 736 s each on 8 vCPUs (AMD EPYC, Intel Xeon).", "HSE06 band edges of the host in our DFT code, 2 runs (16 atoms): 18 to 26 s each on 16 vCPUs (AMD EPYC).", "HSE06 relaxation of the host's own cell in our DFT code (16 atoms): 64 s on 8 vCPUs (Intel Xeon).", "DD-RSH-CAM single point, with a search for lower states, in our DFT code, 2 runs (64 atoms): 337 to 849 s each on 8 vCPUs (AMD EPYC, Intel Xeon).", "DD-RSH-CAM relaxation, with a search for lower states, in our DFT code, 5 runs (64 atoms): 144 to 749 s each on 8 vCPUs (AMD EPYC, Intel Xeon).", "DD-RSH-CAM band edges of the host in our DFT code, 2 runs (16 atoms): 22 to 32 s each on 16 vCPUs (AMD EPYC).", "DD-RSH-CAM relaxation of the host's own cell in our DFT code (16 atoms): 215 s on 8 vCPUs (Intel Xeon).", "HSE06 single point of a reference in our DFT code, 2 runs (2 atoms): 16 to 17 s each on 8 vCPUs (AMD EPYC).", "r²SCAN+rVV10 single point, with a search for lower states, in our DFT code, 3 runs (64 atoms): 80 to 96 s each on 8 vCPUs (AMD EPYC, Intel Xeon).", "r²SCAN+rVV10 single point of a reference in our DFT code, 2 runs (2 atoms): 3 to 4 s each on 8 vCPUs (AMD EPYC)."]}